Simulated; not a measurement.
{"formula": "Fe5Co2Ni3", "space_group": "C2/m", "property": "Bader charges", "method": {"name": "r²SCAN, with Bader's analysis of the density", "program": "our DFT code", "known_error": "In our tests on over 100 crystals, our DFT code's and VASP's mean charges of an element differed by 0.01 e in the median, and by about 0.3 e at most, in perchlorates, where our DFT code's match a calculation with all the electrons."}, "notes": ["A Bader charge is not an oxidation state: in a salt it's usually smaller, and in an alloy it also counts how the atoms share the space.", "Our own script averages the atoms' charges, and gives any maximum of the density on a bond between two like atoms of a non-metal or metalloid to those atoms.", "Electrons between the atoms, as in an electride, count as an atom's unless the density has a maximum there.", "The remaining notes are on the crystal's structure and ground state.", "r²SCAN puts the magnetic metals Cr, Fe and Co too low in energy beside many of their compounds, so one that has been made can seem unstable, most of all where that element is among its competing phases.", "r²SCAN can give a metal moments that are too large, or that the real one lacks, and can choose the wrong order."], "structure": {"cell": {"a": 7.426, "b": 3.798, "c": 8.165, "beta": 98.16}, "sites": [["Fe", "2a", 0, 0, 0], ["Fe", "4i", 0.2113, 0, 0.5934], ["Fe", "4i", 0.3795, 0, 0.2032], ["Co", "4i", 0.3124, 0, 0.8991], ["Ni", "2d", 0, 0.5, 0.5], ["Ni", "4i", 0.075, 0, 0.2986]], "relaxed_in": "r²SCAN", "starting_structure": "a calculated one from the Alexandria database"}, "values": {"mean_charges_e": {"Fe": 0.32, "Co": -0.22, "Ni": -0.39}, "mean_basin_volumes_Å3": {"Fe": 10.8, "Co": 12.0, "Ni": 12.0}}, "ground_state": {"method": "r²SCAN", "program": "our DFT code", "energy_above_hull_meV_per_atom": 67, "magnetic_order": "ferromagnetic"}, "run_times": {"this_property": ["Our DFT code, r²SCAN single point with Bader charges (10 atoms, 784 k-points, spin-polarised): 2.0 min on 16 vCPUs (Intel Xeon)."]}}